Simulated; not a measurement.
{"formula": "Sr2IrPd3Ge4", "space_group": "P-4m2", "property": "plasma frequency and Fermi velocity", "method": {"name": "r²SCAN", "program": "The DFT code and BoltzTraP2 26.3.1", "known_error": "In our tests on 28 metals, its plasma frequencies missed the measured ones by 13% in the median and were mostly too high, most of all in the magnets Fe and FeSn, at 1.7 and 2.6 times the measured."}, "notes": ["BoltzTraP2 interpolated the bands from 680 irreducible k-points. The sums over the Fermi surface are at 300 K, without spin–orbit coupling. The plasma frequency is Drude's, unscreened. All electrons are taken to have one mean free path λ, which isn't calculated. Correlations that make electrons heavier are left out."], "values": {"plasma_frequency_eV": 4.59, "rms_fermi_velocity_1e5_m_per_s": 5.89, "resistivity_times_mean_free_path_1e-16_ohm_m2": 14.3, "lowest_plasma_frequency_eV": 2.31, "highest_plasma_frequency_eV": 5.38, "resistivity_times_mean_free_path_along_best_axis_1e-16_ohm_m2": 10.3, "resistivity_times_mean_free_path_along_worst_axis_1e-16_ohm_m2": 67.5}, "structure": {"cell": {"a": 4.287, "c": 10.577}, "sites": [["Sr", "2g", 0, 0.5, 0.2532], ["Ir", "1a", 0, 0, 0], ["Pd", "1b", 0.5, 0.5, 0], ["Pd", "2g", 0, 0.5, 0.6318], ["Ge", "1c", 0.5, 0.5, 0.5], ["Ge", "1d", 0, 0, 0.5], ["Ge", "2g", 0, 0.5, 0.8759]], "relaxed_in": "r²SCAN", "starting_structure": "a calculated one from the Alexandria database"}, "ground_state": {"method": "r²SCAN", "program": "dft", "energy_above_hull_meV_per_atom": 35, "magnetic_order": "none"}, "notes_on_the_results": {"notes": ["The plasma frequency is 5.38 eV in the ab plane and 2.31 along c, with a root mean square of 4.59. On their own k-mesh, these sums have 0.45 states per eV and atom at the Fermi level.", "The resistivity times λ is 10.3 × 10⁻¹⁶ Ω m² in the ab plane and 67.5 along c, with a harmonic mean of 14.3."]}, "run_times": {"this_property": ["r²SCAN single point with band energies (10 atoms, 256 k-points, bands at 50 k-points): 46 s on 4 vCPUs (Intel Xeon).", "r²SCAN single point with band energies, 6 runs (10 atoms, 256 k-points): from 11 s (bands at 115 k-points) to 41 s (bands at 320 k-points) on 16 vCPUs (AMD EPYC), summing to 3.0 min.", "BoltzTraP2, band interpolation and Boltzmann transport, 4 runs (10 atoms, 7 bands): from 5 s (115 irreducible k-points) to 9 s (680 irreducible k-points) on 4 vCPUs (AMD EPYC), summing to 28 s.", "Together these used 53 vCPU-minutes."]}}